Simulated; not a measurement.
{"formula": "C15H16N2", "space_group": "P-1", "property": "band gap", "method": {"name": "HSE06, without phonons or spin–orbit coupling, but for the values that name the coupling", "program": "dft", "known_error": ""}, "notes": ["HSE06's band edges were sought on its k-mesh, at points where the ground state's bands lie at or near their edges, and where its own levels pointed to a narrower gap. So a place that symmetry doesn't fix is usually taken from those bands, and is only rough.", "Coordinates of k are in the reciprocal axes of the conventional cell."], "values": {"band_gap_eV": 3.72, "gap_type": "indirect", "valence_top_at": "zone-boundary point k = (0, 0, 0.5)", "conduction_bottom_at": "zone-boundary point k = (0.5, 0.5, 0.5)", "least_direct_gap_eV": 3.92, "least_direct_gap_at": "near k = (−0.46, 0.26, 0.28)", "band_gap_with_spin_orbit_eV": 3.72}, "structure": {"cell": {"a": 5.883, "b": 9.888, "c": 10.137, "alpha": 86.43, "beta": 83.13, "gamma": 83.77}, "sites": [["C", "2i", 0.0094, 0.0685, 0.2874], ["C", "2i", 0.0594, 0.2009, 0.9119], ["C", "2i", 0.0859, 0.2487, 0.4712], ["C", "2i", 0.1043, 0.4287, 0.8146], ["C", "2i", 0.1234, 0.808, 0.5141], ["C", "2i", 0.1262, 0.5343, 0.1407], ["C", "2i", 0.1568, 0.8997, 0.6072], ["C", "2i", 0.1739, 0.7627, 0.0479], ["C", "2i", 0.1947, 0.2951, 0.8438], ["C", "2i", 0.2165, 0.1271, 0.2725], ["C", "2i", 0.2477, 0.5285, 0.7355], ["C", "2i", 0.2552, 0.217, 0.3669], ["C", "2i", 0.2639, 0.6279, 0.0738], ["C", "2i", 0.3052, 0.7714, 0.402], ["C", "2i", 0.4605, 0.8283, 0.8906], ["H", "2i", 0.0199, 1.0033, 0.7836], ["H", "2i", 0.1337, 0.0982, 0.9355], ["H", "2i", 0.1189, 0.3172, 0.5447], ["H", "2i", 0.1983, 0.43, 0.1599], ["H", "2i", 0.2451, 0.52, 0.6284], ["H", "2i", 0.2296, 0.7613, 0.3103], ["H", "2i", 0.1814, 0.6331, 0.7574], ["H", "2i", 0.3148, 0.9488, 0.5964], ["H", "2i", 0.4036, 0.6735, 0.4238], ["H", "2i", 0.3749, 0.264, 0.8131], ["H", "2i", 0.3534, 0.0102, 0.1111], ["H", "2i", 0.4181, 0.26, 0.3613], ["H", "2i", 0.4276, 0.5105, 0.7549], ["H", "2i", 0.4275, 0.8479, 0.384], ["H", "2i", 0.4454, 0.5987, 0.045], ["H", "2i", 0.4636, 0.731, 0.8448], ["N", "2i", 0.3117, 0.8628, 0.9901], ["N", "2i", 0.3795, 0.0913, 0.1645]], "relaxed_in": "r²SCAN+rVV10", "starting_structure": "a measured one from the Crystallography Open Database"}, "ground_state": {"method": "r²SCAN+rVV10", "program": "dft", "energy_above_hull_meV_per_atom": 139, "band_gap_eV": 3.0, "magnetic_order": "none"}, "notes_on_the_results": {"notes": ["Spin–orbit coupling doesn't change the gap in r²SCAN on this structure, and so is taken not to change HSE06's.", "The remaining notes are on the crystal's structure and ground state.", "Its volume ends 9% smaller than in the measured structure from which it began. The calculation leaves out thermal and zero-point expansion."]}, "run_times": {"this_property": ["HSE06 single point with band energies (66 atoms, 16 k-points, bands at 5 k-points): 31 s on 32 vCPUs (AMD EPYC).", "r²SCAN single point, 2 runs (66 atoms): 6 s (16 k-points) and 13 s (72 k-points) on 16 vCPUs (AMD EPYC).", "r²SCAN single point with band energies, 3 runs (66 atoms, 16 k-points): from 14 s (bands at 44 k-points) to 23 s (bands at 30 k-points) on 16 vCPUs, summing to 53 s.", "r²SCAN+SOC single point with band energies (66 atoms, 16 k-points, with a search for the band edges over many further k-points): 19 s on 16 vCPUs (AMD EPYC).", "Together these used 41 vCPU-minutes.", "Of these, the runs added for a study of the band edges with spin–orbit coupling (methods run: r²SCAN, r²SCAN+SOC) used 24 vCPU-minutes.", "A calculation may also rest on runs that weren't added for it."]}}